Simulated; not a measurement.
{"formula": "CaHfTiPt2", "space_group": "I-4m2", "property": "plasma frequency and Fermi velocity", "method": {"name": "r²SCAN", "program": "The DFT code and BoltzTraP2 26.3.1", "known_error": "In our tests on 28 metals, its plasma frequencies missed the measured ones by 13% in the median and were mostly too high, most of all in the magnets Fe and FeSn, at 1.7 and 2.6 times the measured."}, "notes": ["BoltzTraP2 interpolated the bands from 180 irreducible k-points. The sums over the Fermi surface are at 300 K, without spin–orbit coupling. The plasma frequency is Drude's, unscreened. All electrons are taken to have one mean free path λ, which isn't calculated. Correlations that make electrons heavier are left out."], "structure": {"cell": {"a": 4.471, "c": 10.713}, "sites": [["Ca", "2a", 0, 0, 0], ["Hf", "2c", 0, 0.5, 0.25], ["Ti", "2d", 0, 0.5, 0.75], ["Pt", "4e", 0, 0, 0.3772]], "relaxed_in": "r²SCAN", "starting_structure": "a calculated one from the Alexandria database"}, "values": {"plasma_frequency_eV": 2.82, "rms_fermi_velocity_1e5_m_per_s": 3.76, "resistivity_times_mean_free_path_1e-16_ohm_m2": 25.3, "lowest_plasma_frequency_eV": 2.59, "highest_plasma_frequency_eV": 3.23, "resistivity_times_mean_free_path_along_best_axis_1e-16_ohm_m2": 18.5, "resistivity_times_mean_free_path_along_worst_axis_1e-16_ohm_m2": 31.1}, "ground_state": {"method": "r²SCAN", "program": "dft", "energy_above_hull_meV_per_atom": 75, "magnetic_order": "none"}, "notes_on_the_results": {"notes": ["The plasma frequency is 2.59 eV in the ab plane and 3.23 along c, with a root mean square of 2.82. On their own k-mesh, these sums have 0.46 states per eV and atom at the Fermi level.", "The resistivity times λ is 31.1 × 10⁻¹⁶ Ω m² in the ab plane and 18.5 along c, with a harmonic mean of 25.3."]}, "run_times": {"this_property": ["r²SCAN single point with band energies, 3 runs (5 atoms, 400 k-points): from 27 s (bands at 89 k-points) to 58 s (bands at 320 k-points) on 4 vCPUs (Intel Xeon), summing to 2.0 min.", "BoltzTraP2, band interpolation and Boltzmann transport, 2 runs (5 atoms, 4 bands): 3 s (89 irreducible k-points) and 5 s (180 irreducible k-points) on 4 vCPUs (AMD EPYC).", "Together these used 8.4 vCPU-minutes."]}}